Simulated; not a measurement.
{"formula": "Na2ZrTeSe2", "space_group": "C2/m", "property": "spin–orbit splittings at the band edges", "method": {"name": "r²SCAN with spin–orbit coupling", "program": "dft", "known_error": "In our tests on 11 semiconductors with no atom heavier than tellurium, r²SCAN's split-off energies were typically 5% under the measured ones (in Carrier and Wei, arXiv:cond-mat/0403409), while its gaps are usually too narrow, and its spin splittings have had only one test against measurement (Sakano et al., arXiv:1205.3005)."}, "notes": ["The bands, and so the gap, were made self-consistent with spin–orbit coupling, with no atom moved.", "The crystal has an inversion, which with time reversal keeps every level twofold, so no band's spins are split.", "Coordinates of k are in the reciprocal axes of the conventional cell.", "The remaining notes are on the crystal's structure and ground state.", "The gap in r²SCAN+rVV10 is typically 20 to 30% too narrow, by our tests.", "With spin–orbit coupling a gap in r²SCAN+rVV10 is usually too narrow, so it needn't be nearer the real one than the gap without."], "caution": "Some of these results are doubtful; see the notes after them.", "values": {"r²SCAN_gap_without_the_coupling_eV": 1.25, "r²SCAN_gap_with_the_coupling_eV": 1.11, "valence_top_at": "Γ", "conduction_bottom_at": "near k = (0.54, 0.33, −0.35)", "valence_spin_splitting_meV": 0, "valence_spin_splitting_coefficient_α_eV_Å": 0, "conduction_spin_splitting_meV": 0, "conduction_spin_splitting_coefficient_α_eV_Å": 0}, "structure": {"cell": {"a": 7.047, "b": 12.486, "c": 7.459, "beta": 109.27}, "sites": [["Na", "2a", 0, 0, 0], ["Na", "2d", 0, 0.5, 0.5], ["Na", "4g", 0, 0.331, 0], ["Zr", "4h", 0, 0.1801, 0.5], ["Te", "4i", 0.2259, 0, 0.7325], ["Se", "8j", 0.2421, 0.1799, 0.2801]], "relaxed_in": "r²SCAN+rVV10", "starting_structure": "a calculated one, made by putting other elements into a structure from the Materials Project or the Crystallography Open Database and relaxing it with the learned potential PET-OMat"}, "ground_state": {"method": "r²SCAN+rVV10", "program": "dft", "energy_above_hull_meV_per_atom": 16, "magnetic_order": "none"}, "notes_on_the_results": {"notes": ["Without the coupling, the valence edge at Γ has three levels within 448 meV. With it, the second pair of levels there lies 282 meV lower than the first, and the third 846 meV lower. The closest fit to one threefold level has a split-off energy of 631 meV. That doesn't count as a value, since levels so far apart may be unrelated, and fit by chance.", "Without the coupling, the conduction edge isn't a threefold level that lies clear of the other bands, so it gets no split-off energy."]}, "run_times": {"this_property": ["r²SCAN single point, 2 runs (12 atoms): 9 s (40 k-points) and 26 s (135 k-points) on 4 vCPUs (Intel Xeon).", "r²SCAN single point with band energies (12 atoms, 40 k-points, bands at 77 k-points): 13 s on 16 vCPUs (Intel Xeon).", "r²SCAN single point with band energies, 2 runs (12 atoms, 40 k-points): 14 s (bands at 17 k-points) and 24 s (bands at 46 k-points) on 4 vCPUs (Intel Xeon).", "r²SCAN+SOC single point with band energies (12 atoms, 40 k-points, with a search for the band edges over many further k-points): 22 s on 16 vCPUs (Intel Xeon).", "Together these used 14 vCPU-minutes."]}}